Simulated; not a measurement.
{"material": "amorphous Nb₂O₅ on monolayer WS₂", "family": "amorphous insulators on monolayer channels", "design": {"channel": "WS2", "host": "Nb", "guest": null, "share": 0.4, "nitrogen": 0}, "what": "one periodic stack of amorphous Nb₂O₅ and monolayer WS₂, with two interfaces", "formula": "Nb32W12H8O84S24", "method": "A stack is periodic, with one perfect trigonal prismatic sheet of 12 formula units between the two faces of a film of the insulator. The film was melted and quenched alone by the learned potential PET-MAD, with every mass set to 25 u, and four hydrogens on each face, which extra anions balance (two H₂O in an oxide). Restraints kept it within 21 Å, the anions apart, and each hydrogen on an anion near its face. That potential, with D3's dispersion, laid the sheet on the film and set the stack's height. Then r²SCAN+rVV10 relaxed its atoms for up to about eight steps at Γ, and r²SCAN at one other k-point lined up the sheet and the film's middle by the potentials at their atoms. The insulator's edges are medians over 6 cells of the glass alone, which PET-MAD quenched and r²SCAN relaxed. They are from PBE0 with 1/ε∞ of exact exchange, in one snapshot of PET-MAD's zero-point and 300 K vibrations. The sheet is cut from the 2H crystal, as r²SCAN+rVV10 relaxes that. Its edges are the free sheet's in HSE06, each moved as spin–orbit coupling moves r²SCAN's. The code is our DFT code, but for the crystal, the spin–orbit shifts and the glass's ε∞, which are VASP's.", "check_against_measurements": {"summary": "This method failed its check, against 20 barriers for holes by photoemission on MoS₂ and WS₂ of one or more layers. A change of insulator was 1.31 eV off (root mean square), where 0.5 was allowed and predicting no change gives 1.28. The values were 1.0 eV off, and the worst, one each of TiO₂ and ZnO, 2.5 eV. Three changes of channel on silica were 0.95 eV off, against 0.57. Six conduction edges by internal photoemission were from 0.4 eV too low to 1.4 eV too high. These figures are from before hydrogen was tethered to the anions in the melt. The channel's gap, which the barrier for electrons subtracts, is unchecked, as are the density, the permittivity and the bonds.", "properties": {}}, "caveats": ["The barriers rest on the dipoles of the film's faces, which the potential and the assumed amount of hydrogen set, and the standard errors leave that out. The potential feels no long-range field, and nothing keeps a film unpolarised. So a stack's barriers are for the film's middle, between faces whose own can differ by 2 eV. An insulator that is grown on a sheet may meet it quite differently, and its screening of the sheet's gap isn't included.", "A stack has a gap if r²SCAN gives it over 0.3 eV at its one k-point. The others are averaged in, and the mean is unsound if they are the majority.", "By our own rule, a cell is partly crystallised if its cations' strongest Bragg peak is over half a perfect crystal's. Glassy ones have 0.15 to 0.4 of it, and some lie between.", "The hybrid's gaps of these glasses can miss those of real films by about 2 eV either way. Silica's is 9.9 eV against a measured 8.9 (Afanas'ev and Stesmans, 2000).", "The quick quench leaves defects in some films, such as molecules of water, or silicon with under four anions."], "this_stack": {"electron_barrier_ev": 0.34, "hole_barrier_ev": 2.839, "r2scan_gap_at_one_k_point_ev": 1.942}, "mean_of_all_stacks": {"electron_barrier_ev": -0.037, "hole_barrier_ev": 3.216, "percent_with_a_gap": 100.0}, "partly_crystallised": false, "strongest_bragg_peak_of_the_cations": 0.32, "closest_pair_across_without_hydrogen": {"atoms": "S–O", "angstrom": 3.01}, "hydrogens_on_no_anion": 0, "oxygens_with_two_or_more_hydrogens": 1, "quench_ps": 13.8, "structure_from_learned_potential": {"lattice_angstrom": [[10.97, 0.0, 0.0], [-5.485, 9.5, 0.0], [0.0, 0.0, 27.751]], "sites_fractional": [["W", 0.1655, 0.6954, 0.0583], ["S", 0.8322, 0.3624, 0.0015], ["S", 0.8336, 0.3624, 0.114], ["W", 0.3322, 0.0285, 0.0582], ["S", 0.9988, 0.6956, 0.0022], ["S", 0.9987, 0.6954, 0.1147], ["W", 0.1668, 0.1956, 0.0574], ["S", 0.833, 0.863, 0.0025], ["S", 0.833, 0.8629, 0.1147], ["W", 0.3326, 0.5286, 0.0579], ["S", 0.9986, 0.1944, 0.0015], ["S", 0.0007, 0.198, 0.1126], ["W", 0.4991, 0.8621, 0.0585], ["S", 0.1666, 0.5301, 0.0016], ["S", 0.1653, 0.5279, 0.114], ["W", 0.4988, 0.3617, 0.0584], ["S", 0.1654, 0.0275, 0.0017], ["S", 0.1656, 0.0298, 0.1141], ["W", 0.6661, 0.6956, 0.0584], ["S", 0.3334, 0.3625, 0.0016], ["S", 0.3315, 0.3617, 0.1142], ["W", 0.832, 0.0285, 0.0583], ["S", 0.4998, 0.6957, 0.002], ["S", 0.4992, 0.695, 0.1145], ["W", 0.6658, 0.1952, 0.0581], ["S", 0.3323, 0.8619, 0.0021], ["S", 0.3321, 0.8623, 0.1146], ["W", 0.8325, 0.5286, 0.0582], ["S", 0.4988, 0.1952, 0.0019], ["S", 0.4989, 0.1949, 0.1145], ["W", 0.9992, 0.862, 0.0584], ["S", 0.6653, 0.5282, 0.0025], ["S", 0.6663, 0.5292, 0.1146], ["W", 0.9993, 0.363, 0.0572], ["S", 0.6659, 0.0284, 0.002], ["S", 0.6665, 0.0293, 0.1146], ["O", 0.1792, 0.8916, 0.2207], ["Nb", 0.0759, 0.6255, 0.838], ["O", 0.7066, 0.7169, 0.6425], ["O", 0.9502, 0.8966, 0.3728], ["O", 0.8544, 0.415, 0.3626], ["O", 0.1764, 0.6125, 0.7614], ["O", 0.4435, 0.5144, 0.4928], ["O", 0.6544, 0.026, 0.7727], ["O", 0.0756, 0.288, 0.3315], ["O", 0.4359, 0.4865, 0.7802], ["O", 0.217, 0.1531, 0.2776], ["O", 0.6517, 0.4946, 0.4528], ["Nb", 0.936, 0.4879, 0.6495], ["O", 0.4714, 0.8147, 0.4501], ["O", 0.2753, 0.0516, 0.5664], ["Nb", 0.8168, 0.9371, 0.5225], ["O", 0.0334, 0.5632, 0.5897], ["O", 0.9589, 0.0904, 0.2129], ["Nb", 0.5501, 0.8735, 0.7294], ["O", 0.8461, 0.1421, 0.5326], ["O", 0.8509, 0.6587, 0.3162], ["O", 0.7391, 0.866, 0.7419], ["O", 0.2742, 0.1993, 0.7779], ["O", 0.3793, 0.8776, 0.7219], ["Nb", 0.122, 0.6231, 0.5278], ["O", 0.1814, 0.6, 0.4641], ["Nb", 0.355, 0.1838, 0.6257], ["O", 0.1025, 0.7807, 0.7974], ["Nb", 0.6306, 0.9292, 0.4085], ["O", 0.7464, 0.6543, 0.8133], ["O", 0.1868, 0.4086, 0.8114], ["O", 0.1975, 0.3823, 0.7167], ["O", 0.1643, 0.9385, 0.7297], ["O", 0.937, 0.1916, 0.7699], ["O", 0.3542, 0.2884, 0.4174], ["O", 0.6916, 0.8196, 0.3724], ["O", 0.4681, 0.7459, 0.7865], ["O", 0.967, 0.4056, 0.7027], ["O", 0.5465, 0.0611, 0.4057], ["O", 0.5396, 0.3078, 0.6168], ["O", 0.0063, 0.0088, 0.5415], ["Nb", 0.3878, 0.9375, 0.5801], ["O", 0.8653, 0.0343, 0.3087], ["O", 0.3666, 0.1121, 0.4757], ["O", 0.2081, 0.5046, 0.5482], ["O", 0.8034, 0.6994, 0.9129], ["O", 0.3763, 0.0102, 0.638], ["O", 0.9899, 0.9913, 0.8036], ["Nb", 0.0495, 0.3852, 0.7639], ["O", 0.2764, 0.8702, 0.4145], ["O", 0.7872, 0.5181, 0.6611], ["Nb", 0.7491, 0.2259, 0.5544], ["O", 0.3488, 0.5653, 0.2953], ["O", 0.556, 0.0727, 0.5532], ["O", 0.1254, 0.8121, 0.3257], ["O", 0.7741, 0.1081, 0.3788], ["Nb", 0.3345, 0.4438, 0.5487], ["Nb", 0.6988, 0.7145, 0.8623], ["O", 0.5556, 0.2759, 0.3803], ["O", 0.9568, 0.4431, 0.8106], ["O", 0.4623, 0.8056, 0.3585], ["Nb", 0.2083, 0.9707, 0.2832], ["O", 0.1197, 0.3435, 0.2448], ["O", 0.7983, 0.7556, 0.5031], ["Nb", 0.5092, 0.6638, 0.3358], ["Nb", 0.3661, 0.585, 0.822], ["O", 0.6542, 0.181, 0.3004], ["Nb", 0.1613, 0.0089, 0.7915], ["O", 0.1545, 0.3514, 0.9098], ["Nb", 0.4011, 0.1171, 0.4105], ["O", 0.0254, 0.5256, 0.2815], ["Nb", 0.5657, 0.7734, 0.6313], ["O", 0.4764, 0.5631, 0.5956], ["O", 0.688, 0.8727, 0.5703], ["O", 0.1648, 0.5941, 0.359], ["O", 0.4137, 0.7898, 0.5984], ["O", 0.6329, 0.9455, 0.6654], ["O", 0.9653, 0.6259, 0.5024], ["O", 0.4936, 0.6054, 0.8712], ["O", 0.2256, 0.2636, 0.5058], ["Nb", 0.9766, 0.5968, 0.3379], ["O", 0.9892, 0.6345, 0.8897], ["Nb", 0.1496, 0.459, 0.3005], ["O", 0.7658, 0.3617, 0.5143], ["Nb", 0.3007, 0.7076, 0.4136], ["Nb", 0.6277, 0.5236, 0.6344], ["O", 0.6503, 0.7363, 0.2864], ["O", 0.5035, 0.4553, 0.6867], ["O", 0.9934, 0.6768, 0.403], ["Nb", 0.7707, 0.5715, 0.5057], ["O", 0.7495, 0.9559, 0.4617], ["Nb", 0.696, 0.2277, 0.3608], ["O", 0.3799, 0.5713, 0.4016], ["Nb", 0.3434, 0.357, 0.731], ["Nb", 0.8117, 0.9962, 0.7884], ["O", 0.2404, 0.8124, 0.5352], ["Nb", 0.0917, 0.8729, 0.3999], ["Nb", 0.1904, 0.0854, 0.5115], ["O", 0.2826, 0.2897, 0.5949], ["O", 0.7448, 0.9066, 0.8495], ["O", 0.3963, 0.0331, 0.2838], ["O", 0.0826, 0.6783, 0.6763], ["Nb", 0.4742, 0.4697, 0.4251], ["O", 0.247, 0.0504, 0.3672], ["O", 0.2593, 0.0082, 0.849], ["O", 0.8248, 0.3093, 0.6144], ["O", 0.5593, 0.5356, 0.3616], ["Nb", 0.0471, 0.1556, 0.2737], ["O", 0.9908, 0.9255, 0.2744], ["O", 0.2999, 0.1921, 0.6867], ["O", 0.0943, 0.9539, 0.4597], ["O", 0.6953, 0.5315, 0.5662], ["O", 0.2472, 0.6413, 0.8596], ["O", 0.4742, 0.6952, 0.689], ["Nb", 0.1838, 0.7712, 0.7301], ["Nb", 0.8355, 0.8278, 0.3155], ["H", 0.9653, 0.1597, 0.1901], ["H", 0.503, 0.092, 0.2867], ["H", 0.2526, 0.8912, 0.2016], ["H", 0.8369, 0.0733, 0.3367], ["H", 0.3239, 0.0953, 0.8647], ["H", 0.8771, 0.6711, 0.9071], ["H", 0.1413, 0.3438, 0.8751], ["H", 0.1725, 0.4449, 0.9169]]}, "structure_after_r2scan": {"lattice_angstrom": [[10.97, 0.0, 0.0], [-5.485, 9.5, 0.0], [0.0, 0.0, 27.751]], "sites_fractional": [["W", 0.16, 0.7237, 0.0662], ["S", 0.826, 0.3905, 0.0095], ["S", 0.8273, 0.3907, 0.1227], ["W", 0.3267, 0.0572, 0.0666], ["S", 0.9936, 0.7238, 0.0098], ["S", 0.9935, 0.7238, 0.1229], ["W", 0.161, 0.2238, 0.0664], ["S", 0.8268, 0.8903, 0.0097], ["S", 0.8269, 0.8902, 0.1228], ["W", 0.3272, 0.5571, 0.0666], ["S", 0.994, 0.2238, 0.0096], ["S", 0.9936, 0.2258, 0.1215], ["W", 0.4942, 0.8904, 0.0663], ["S", 0.1615, 0.5578, 0.0094], ["S", 0.1598, 0.557, 0.1227], ["W", 0.4937, 0.3903, 0.0671], ["S", 0.1605, 0.0571, 0.0098], ["S", 0.1597, 0.057, 0.1231], ["W", 0.6604, 0.7235, 0.0664], ["S", 0.3281, 0.3906, 0.0103], ["S", 0.3266, 0.3903, 0.1234], ["W", 0.8265, 0.0565, 0.0661], ["S", 0.4938, 0.7235, 0.0098], ["S", 0.494, 0.7237, 0.123], ["W", 0.6604, 0.2236, 0.0664], ["S", 0.3273, 0.8908, 0.0099], ["S", 0.3272, 0.89, 0.1227], ["W", 0.8268, 0.5572, 0.0663], ["S", 0.4934, 0.2239, 0.0102], ["S", 0.4939, 0.2231, 0.1233], ["W", 0.9935, 0.8903, 0.0663], ["S", 0.6589, 0.5557, 0.0102], ["S", 0.661, 0.5576, 0.1233], ["W", 0.9935, 0.3917, 0.0657], ["S", 0.6601, 0.0569, 0.0096], ["S", 0.6608, 0.057, 0.123], ["O", 0.1881, 0.8989, 0.2258], ["Nb", 0.0655, 0.6225, 0.8285], ["O", 0.6983, 0.699, 0.6377], ["O", 0.9475, 0.8861, 0.3778], ["O", 0.861, 0.4125, 0.3605], ["O", 0.1598, 0.5974, 0.7518], ["O", 0.4537, 0.5039, 0.4865], ["O", 0.6484, 0.005, 0.7721], ["O", 0.0795, 0.2949, 0.3301], ["O", 0.4228, 0.4695, 0.7826], ["O", 0.2248, 0.1583, 0.2819], ["O", 0.6664, 0.5019, 0.4455], ["Nb", 0.9308, 0.4711, 0.6426], ["O", 0.47, 0.8053, 0.4495], ["O", 0.2599, 0.007, 0.5663], ["Nb", 0.8154, 0.9252, 0.5221], ["O", 0.0301, 0.5328, 0.5823], ["O", 0.9559, 0.0842, 0.2176], ["Nb", 0.5398, 0.8428, 0.7337], ["O", 0.8412, 0.1302, 0.5289], ["O", 0.8522, 0.6589, 0.3169], ["O", 0.7291, 0.8409, 0.7429], ["O", 0.2876, 0.1878, 0.7681], ["O", 0.3773, 0.8571, 0.7194], ["Nb", 0.1231, 0.6002, 0.522], ["O", 0.1774, 0.577, 0.4577], ["Nb", 0.3498, 0.154, 0.6226], ["O", 0.0872, 0.7687, 0.7833], ["Nb", 0.6267, 0.9205, 0.4089], ["O", 0.7474, 0.6493, 0.8178], ["O", 0.1726, 0.3944, 0.8072], ["O", 0.2029, 0.3825, 0.7144], ["O", 0.171, 0.933, 0.7168], ["O", 0.9282, 0.1802, 0.7632], ["O", 0.3585, 0.2849, 0.4133], ["O", 0.6897, 0.8106, 0.3726], ["O", 0.4567, 0.7221, 0.7885], ["O", 0.964, 0.3912, 0.6951], ["O", 0.5463, 0.0559, 0.4066], ["O", 0.5321, 0.289, 0.616], ["O", 0.0064, 0.009, 0.5413], ["Nb", 0.3847, 0.9177, 0.5769], ["O", 0.8757, 0.0378, 0.3148], ["O", 0.3719, 0.1189, 0.4772], ["O", 0.2181, 0.4923, 0.5425], ["O", 0.8114, 0.7117, 0.9162], ["O", 0.3862, 0.9974, 0.6366], ["O", 0.9964, 0.9862, 0.7916], ["Nb", 0.045, 0.3753, 0.759], ["O", 0.2761, 0.8595, 0.4153], ["O", 0.787, 0.5071, 0.6557], ["Nb", 0.7413, 0.2124, 0.5481], ["O", 0.3531, 0.5718, 0.2907], ["O", 0.5493, 0.0535, 0.5485], ["O", 0.1272, 0.8085, 0.3274], ["O", 0.7792, 0.1062, 0.3842], ["Nb", 0.3382, 0.4237, 0.5388], ["Nb", 0.7029, 0.718, 0.8651], ["O", 0.5619, 0.2735, 0.3822], ["O", 0.9499, 0.4352, 0.8051], ["O", 0.4644, 0.8048, 0.3572], ["Nb", 0.2156, 0.9748, 0.2882], ["O", 0.1237, 0.3404, 0.2432], ["O", 0.8034, 0.7461, 0.5053], ["Nb", 0.5124, 0.6642, 0.3317], ["Nb", 0.3558, 0.5614, 0.8279], ["O", 0.6625, 0.1716, 0.3035], ["Nb", 0.1654, 0.9969, 0.7791], ["O", 0.2369, 0.4096, 0.8924], ["Nb", 0.4033, 0.1157, 0.4122], ["O", 0.0285, 0.529, 0.279], ["Nb", 0.5688, 0.771, 0.6326], ["O", 0.4647, 0.516, 0.5918], ["O", 0.6844, 0.8627, 0.5693], ["O", 0.17, 0.5921, 0.3562], ["O", 0.4118, 0.7719, 0.5988], ["O", 0.6344, 0.932, 0.6674], ["O", 0.9675, 0.6144, 0.499], ["O", 0.4998, 0.6083, 0.8743], ["O", 0.211, 0.2547, 0.4937], ["Nb", 0.9785, 0.5966, 0.3365], ["O", 0.986, 0.6418, 0.8802], ["Nb", 0.1531, 0.4619, 0.2956], ["O", 0.7581, 0.3473, 0.5068], ["Nb", 0.3004, 0.699, 0.4102], ["Nb", 0.6208, 0.5051, 0.6294], ["O", 0.6611, 0.7484, 0.2853], ["O", 0.5121, 0.4458, 0.6871], ["O", 0.993, 0.6681, 0.4028], ["Nb", 0.775, 0.5608, 0.5022], ["O", 0.7459, 0.9365, 0.461], ["Nb", 0.7036, 0.2247, 0.3633], ["O", 0.3947, 0.5727, 0.3976], ["Nb", 0.3485, 0.3552, 0.7277], ["Nb", 0.8139, 0.9859, 0.7849], ["O", 0.2501, 0.7855, 0.5297], ["Nb", 0.0921, 0.8645, 0.4038], ["Nb", 0.1928, 0.0887, 0.5143], ["O", 0.2881, 0.2397, 0.5722], ["O", 0.7598, 0.9114, 0.8479], ["O", 0.4028, 0.0347, 0.29], ["O", 0.0837, 0.666, 0.6648], ["Nb", 0.488, 0.4655, 0.4168], ["O", 0.2442, 0.0427, 0.3702], ["O", 0.2659, 0.9814, 0.8336], ["O", 0.8093, 0.2922, 0.6083], ["O", 0.5598, 0.5274, 0.3519], ["Nb", 0.0529, 0.1555, 0.2768], ["O", 0.001, 0.932, 0.2794], ["O", 0.2805, 0.1965, 0.6745], ["O", 0.1012, 0.9415, 0.4644], ["O", 0.6973, 0.5114, 0.5624], ["O", 0.2364, 0.6367, 0.8497], ["O", 0.4726, 0.6757, 0.6883], ["Nb", 0.1792, 0.7568, 0.7198], ["Nb", 0.8404, 0.8304, 0.3186], ["H", 0.9492, 0.1509, 0.1966], ["H", 0.5097, 0.0874, 0.2911], ["H", 0.2593, 0.8992, 0.2052], ["H", 0.8485, 0.0772, 0.3434], ["H", 0.3389, 0.0637, 0.8495], ["H", 0.8826, 0.6836, 0.9069], ["H", 0.1418, 0.3526, 0.8804], ["H", 0.229, 0.4478, 0.9232]]}, "definitions": "The barrier for holes is the channel's valence edge less the insulator's, and that for electrons is the insulator's conduction edge less the channel's. By our own rule, the glass's valence edge passes over one filled level for every 20 anions, which in oxides usually puts it 0.2 to 0.7 eV under the highest, and with nitrogen can put it further. Its conduction edge passes over up to as many empty levels that are spread over fewer than ten atoms.", "run_times": ["r²SCAN and HSE06 on the channel in our DFT code, 2 runs (3 to 12 atoms): 22 to 28 s each on 16 vCPUs (AMD EPYC, Intel Xeon).", "melt, quench and vibrations of the glass with PET-MAD, 6 runs (98 atoms): 1,696 to 1,790 s each on 4 vCPUs (Intel Xeon).", "r²SCAN relaxation of the glass in our DFT code, 6 runs (98 atoms): 217 to 749 s each on 16 vCPUs (AMD EPYC, Intel Xeon).", "levels of the glass in our DFT code, once with HSE06 and twice with dielectric-dependent PBE0, 6 runs (98 atoms): 242 to 459 s each on 16 vCPUs (AMD EPYC).", "melt and quench of the film with PET-MAD, 16 runs (124 atoms): 790 to 2,065 s each on 4 vCPUs (AMD EPYC, Intel Xeon).", "relaxation of the sheet on the film with PET-MAD and D3, 16 runs (160 atoms): 249 to 810 s each on 4 vCPUs (AMD EPYC, Intel Xeon).", "r²SCAN+rVV10 relaxation of the stack in our DFT code, 16 runs (160 atoms): 60 to 149 s each on 16 vCPUs (AMD EPYC, Intel Xeon)."]}